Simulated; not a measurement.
{"formula": "CaCo2F6", "space_group": "P-31m", "property": "Bader charges", "method": {"name": "r²SCAN+U (U = 2.3 eV on Co), with Bader's analysis of the density", "program": "our DFT code", "known_error": "In our tests on over 100 crystals, our DFT code's and VASP's mean charges of an element differed by 0.01 e in the median, and by about 0.3 e at most, in perchlorates, where our DFT code's match a calculation with all the electrons."}, "notes": ["A Bader charge is not an oxidation state: in a salt it's usually smaller, and in an alloy it also counts how the atoms share the space.", "Our own script averages the atoms' charges, and gives any maximum of the density on a bond between two like atoms of a non-metal or metalloid to those atoms.", "The remaining notes are on the crystal's structure and ground state.", "In our tests on five chlorides and bromides, the gap in r²SCAN with a U was up to 1.5 eV too narrow. We have tested no fluoride, whose gap may be several eV too narrow.", "r²SCAN+U can choose the wrong magnetic order, or give one to a crystal that really has none."], "caution": "The crystal's structure or ground state is in some doubt; see the notes after the results.", "values": {"mean_charges_e": {"Ca": 1.71, "Co": 1.54, "F": -0.8}, "mean_basin_volumes_Å3": {"Ca": 12.0, "Co": 9.1, "F": 14.6}}, "structure": {"cell": {"a": 5.313, "c": 4.817}, "sites": [["Ca", "1a", 0, 0, 0], ["Co", "2d", "1/3", "2/3", 0.5], ["F", "6k", 0.3475, 0, 0.2757]], "relaxed_in": "r²SCAN+U (U = 2.3 eV on Co)", "starting_structure": "a calculated one from the Alexandria database"}, "ground_state": {"method": "r²SCAN+U", "program": "our DFT code", "energy_above_hull_meV_per_atom": 26, "magnetic_order": "ferromagnetic", "kind_of_order_is_decided_in_this_method": false}, "notes_on_the_results": {"notes": ["The remaining notes are on the crystal's structure and ground state.", "The magnetic order is undecided, since the lowest states are too close to rank with confidence.", "The gap depends on the order: in r²SCAN+U and on the same k-points, another state, with opposed spins and no net moment, has a gap that is 0.05 eV wider."]}, "run_times": {"this_property": ["Our DFT code, r²SCAN+U single point with Bader charges (9 atoms, 392 k-points, spin-polarised): 22 s on 4 vCPUs (AMD EPYC)."]}}